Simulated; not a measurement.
{"formula": "Sr2CuAu4Sn3", "space_group": "P-4m2", "property": "Mössbauer parameters", "of": {"nucleus": "197Au"}, "method": {"name": "r²SCAN", "program": "dft", "known_error": "Those of linear gold(I) were 11 to 38% too small, and those of square-planar gold(III) up to 1.9 mm/s off, most of all where the measured one is near zero."}, "notes": ["Spin–orbit coupling is left out, which can move the gradients at and beside Au and Sn. In our tests it moved some heavy elements' by next to nothing, and Bi's in Bi₂Se₃ by over half.", "The line was fitted to shifts from −1.47 to +2.45 mm/s, so one outside that range may be further off."], "values": {"sites": {"Au1": {"isomer_shift_mm_per_s": null, "quadrupole_splitting_mm_per_s": -0.56, "Vzz_1e21_V_per_m2": -5.23, "asymmetry": 0, "Vzz_axis": "along c"}, "Au2": {"isomer_shift_mm_per_s": null, "quadrupole_splitting_mm_per_s": -0.57, "Vzz_1e21_V_per_m2": -5.37, "asymmetry": 0, "Vzz_axis": "along c"}, "Au3": {"isomer_shift_mm_per_s": null, "quadrupole_splitting_mm_per_s": 1.77, "Vzz_1e21_V_per_m2": 15.7, "asymmetry": 0.64, "Vzz_axis": "at right angles to c"}}}, "structure": {"cell": {"a": 4.692, "c": 10.843}, "sites": [["Sr", "2g", 0, 0.5, 0.2476], ["Cu", "1a", 0, 0, 0], ["Au", "1c", 0.5, 0.5, 0.5], ["Au", "1d", 0, 0, 0.5], ["Au", "2g", 0, 0.5, 0.8814], ["Sn", "1b", 0.5, 0.5, 0], ["Sn", "2g", 0, 0.5, 0.6341]], "relaxed_in": "r²SCAN", "starting_structure": "a calculated one from the Alexandria database"}, "ground_state": {"method": "r²SCAN", "program": "dft", "energy_above_hull_meV_per_atom": 30, "magnetic_order": "none"}, "notes_on_the_results": {"notes": ["The parameters are for atoms at rest. Velocities are for the γ ray of 77.3 keV. The splitting has the sign of eQVzz, for the ground level's tabulated quadrupole moment Q of +547 mb (Stone, IAEA, INDC(NDS)-0833, 2021). A site's number counts its element's sites in the structure's order.", "At Au1 the isomer shift comes out as +2.59 mm/s.", "At Au2 the isomer shift comes out as +2.52 mm/s.", "At Au3 the isomer shift comes out as +3.99 mm/s.", "By Löwdin's projections in the DFT code, Au1's d orbitals hold 9.66 electrons, and dxy + dx²−y² − (dxz + dyz)/2 − dz² is +0.01, with z along the axis of Vzz; Au2's d orbitals hold 9.66 electrons, and dxy + dx²−y² − (dxz + dyz)/2 − dz² is +0.02, with z along the axis of Vzz; Au3's d orbitals hold 9.65 electrons, and dxy + dx²−y² − (dxz + dyz)/2 − dz² is −0.05, with z along the axis of Vzz. These counts move charge from anions to cations, so they compare only between sites with like neighbours, and to about 0.03 electron. A positive imbalance makes Vzz more positive, but uneven p orbitals, which aren't counted, often outweigh it.", "The isomer shift is against a source in Pt, from the density at the nucleus by a straight line that is fitted to the measured shifts of 12 sites. It misses those by nearly a fifth of their range, so the shift isn't given as a value."]}, "run_times": {"this_property": ["r²SCAN single point with electric field gradients (10 atoms, 1,620 k-points): 2.1 min on 4 vCPUs (Intel Xeon).", "r²SCAN single point with electric field gradients on a coarser k-mesh as a check (10 atoms, 768 k-points): 1.8 min on 4 vCPUs (Intel Xeon).", "r²SCAN single point (10 atoms, 384 k-points): 55 s on 4 vCPUs (AMD EPYC).", "Together these used 19 vCPU-minutes."]}}